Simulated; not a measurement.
{"formula": "NaBaNiH3", "space_group": "P6_3/mmc", "property": "electric field gradients and quadrupole couplings", "method": {"name": "r²SCAN", "program": "our DFT code", "known_error": "In our tests on 74 crystals, 83 quadrupole couplings of various elements lay typically 10% from the measured ones, and within 25% four times in five, though small ones can be far off."}, "notes": ["The gradients are for atoms at rest. Vzz is the tensor's principal value of largest size. A coupling is the size of eQVzz/h, for the isotope's tabulated quadrupole moment Q (Stone, IAEA, INDC(NDS)-0833, 2021).", "The gradient at Ni is less sure than the known error says. In our repeats of gradients over 0.3 × 10²¹ V/m² that passed our other checks, our DFT code's and VASP's sizes differed by over a quarter at 17 of 48 sites of Ni and 12 of 44 of Ir, against 4% of all others.", "Our tests had no ²H.", "The remaining notes are on the crystal's structure and ground state.", "The gap in r²SCAN is typically 20 to 30% too narrow, by our tests."], "structure": {"cell": {"a": 5.894, "c": 5.75}, "sites": [["Na", "2a", 0, 0, 0], ["Ba", "2c", "1/3", "2/3", 0.25], ["Ni", "2d", "1/3", "2/3", 0.75], ["H", "6h", 0.8212, 0.6424, 0.25]], "relaxed_in": "r²SCAN", "starting_structure": "a calculated one, made by putting other elements into a structure from the Materials Project or the Crystallography Open Database and relaxing it with the learned potential PET-OMat"}, "values": {"sites": {"Na": {"Vzz_1e21_V_per_m2": 0.37, "asymmetry": 0.0, "Vzz_axis": "along c", "isotope": "23Na", "quadrupole_coupling_size_MHz": 0.936, "highest_NQR_line_MHz": 0.468}, "Ba": {"Vzz_1e21_V_per_m2": 15.0, "asymmetry": 0.0, "isotope": "137Ba", "quadrupole_coupling_size_MHz": 85.6, "highest_NQR_line_MHz": 42.8}, "Ni": {"Vzz_1e21_V_per_m2": 16.9, "asymmetry": 0.0, "isotope": "61Ni", "quadrupole_coupling_size_MHz": 66.3, "highest_NQR_line_MHz": 33.2}, "H": {"Vzz_1e21_V_per_m2": 0.91, "asymmetry": 0.08, "isotope": "2H", "quadrupole_coupling_size_MHz": 0.063, "highest_NQR_line_MHz": 0.049}}}, "ground_state": {"method": "r²SCAN", "program": "our DFT code", "energy_above_hull_meV_per_atom": 43, "magnetic_order": "none"}, "run_times": {"this_property": ["Our DFT code, r²SCAN single point with electric field gradients (12 atoms, 7×7×7 k-mesh): 19 s on 4 vCPUs (Intel Xeon)."]}}